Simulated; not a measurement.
{"series": "Mn in place of Ga at the dislocations of GaP", "what_changes": "the dislocation", "about": "These values are gathered from the members' own records, and the series may have further members that aren't given here. A pair of members is compared in the methods that have both. The methods disagree on it if two put it in opposite orders, each by more than any stated margin, and it's otherwise too close to tell if one is within that margin. Signs are counted likewise. A percentage is null where the mean size is within the margin. Agreement between methods doesn't show that they're right.", "quantities": [{"quantity": "the binding energy at the best place found, with the Fermi level at mid-gap unless a note says otherwise, in eV (positive for attraction)", "methods_and_checks": ["Plane-wave PAW DFT, on periodic arrays of dislocations 1 to 4 nm apart. r²SCAN relaxed the structures, and the other methods are single points. This kind of calculation missed its small check against measurements. In Si, r²SCAN binds neutral O 44% and neutral B 90% more strongly than measured, and neutral Au 53% more weakly, though measurements average over sites. A weaker check of sites, mostly against images of nitride alloys, passed with 9 of 10: in eight cases in GaN, AlN and diamond (four from one experiment) r²SCAN puts the solute on the observed side of the core, as its size alone would, and in GaN it picks the dislocation that gathers more Al, but not the one that gathers more Mg. Binding energies in other hosts, and the charge levels, are unchecked."], "members": [{"member": "90° Shockley partial (Ga core; double period)", "note": "Its charge is −1 at the core and −1 in the perfect crystal. Its record lists doubts."}, {"member": "90° Shockley partial (P core; double period)", "note": "Its charge is −1 at the core and −1 in the perfect crystal. In r²SCAN the clean cell would itself take up charge at that Fermi level, so the neutral line isn't the true reference there. Its record lists other doubts.", "HSE06": 0.9}, {"member": "30° Shockley partial (Ga core)", "note": "Its charge is −1 at the core and −1 in the perfect crystal. Its record lists doubts."}, {"member": "30° Shockley partial (P core)", "note": "Its charge is −1 at the core and −1 in the perfect crystal. Its record lists doubts.", "r²SCAN": 0.61, "HSE06": 0.65, "dielectric-dependent r²SCAN hybrid": 0.65}, {"member": "perfect 60° dislocation (Ga core)", "note": "Its charge is −1 at the core and −1 in the perfect crystal. Its record lists doubts.", "r²SCAN": 0.64, "HSE06": 0.72, "dielectric-dependent r²SCAN hybrid": 0.71}, {"member": "perfect 60° dislocation (P core)", "note": "Its charge is −1 at the core and −1 in the perfect crystal. Its record lists doubts.", "r²SCAN": 0.53, "HSE06": 0.59, "dielectric-dependent r²SCAN hybrid": 0.6}, {"member": "Lomer edge dislocation (Ga core)", "note": "Its charge is −1 at the core and −1 in the perfect crystal. Its record lists doubts.", "r²SCAN": 0.26, "HSE06": 0.34, "dielectric-dependent r²SCAN hybrid": 0.33}, {"member": "Lomer edge dislocation (P core)", "note": "Its charge is −1 at the core and −1 in the perfect crystal. Its record lists doubts.", "r²SCAN": 1.1, "HSE06": 1.19, "dielectric-dependent r²SCAN hybrid": 1.21}, {"member": "perfect screw dislocation (glide set)", "note": "Its charge is −1 at the core and −1 in the perfect crystal.", "r²SCAN": 0.55, "HSE06": 0.6, "dielectric-dependent r²SCAN hybrid": 0.59}]}]}